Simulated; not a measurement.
{"formula": "NH4(HF)4F", "space_group": "I4_1/a", "property": "lattice thermal conductivity", "of": {"temperature_K": 600}, "method": {"name": "the phonons' Boltzmann equation with three-phonon, four-phonon and isotope scattering, and wave-like tunnelling between branches, on forces from r²SCAN+rVV10", "program": "The DFT code, phono3py 4.13 and FourPhonon 1.3, with our own scripts for the force constants", "known_error": "In our tests near 300 K, some in PBEsol, crystals that were too anharmonic for this method or had imaginary modes came out at 0.3 to 4 times the measured value."}, "notes": ["An element's sites are numbered in the order in which the structure lists them.", "Wavevectors q are in the reciprocal axes of the conventional cell.", "The remaining notes are on the crystal's structure and ground state.", "In a crystal of molecules, the gap in r²SCAN+rVV10 was typically 35 to 45% narrower than by G₀W₀ in our tests."], "caution": "Some of these results are doubtful; see the notes after them.", "values": {"conductivity_W_per_m_K": null}, "structure": {"origin_choice": 2, "cell": {"a": 6.221, "c": 13.113}, "sites": [["N", "4a", 0, 0.25, 0.125], ["H", "16f", 0.0973, 0.1566, 0.1697], ["H", "16f", 0.1265, 0.1097, 0.6912], ["F", "4b", 0, 0.25, 0.625], ["F", "16f", 0.2091, 0.0144, 0.735]], "relaxed_in": "r²SCAN+rVV10", "starting_structure": "a measured one from the Crystallography Open Database"}, "ground_state": {"method": "r²SCAN+rVV10", "program": "dft", "energy_above_hull_meV_per_atom": 3, "magnetic_order": "none"}, "notes_on_the_results": {"notes": ["The conductivity isn't settled, since in displacements as large as thermal motion's at 600 K the cubic forces are 41.2% of the harmonic ones, and we trust force constants of the lattice at rest only up to 30%. The fitted force constants give no imaginary phonon.", "Its phonons' widths are on average 79.1% of their frequencies, counting none as over 100%, where we trust this perturbation theory only up to 8%. Without four-phonon scattering, whose calculated rates are unsure once they are so high, the mean width would be 14.9%. Much of the heat would pass by tunnelling between modes, which this method overestimates in a crystal of weakly bound layers, chains or molecules. The solution itself came to 4.53 W/(m K), as a mean over directions. That and the figures below may be far off, and count as no values. In our tests, crystals that were too anharmonic mostly came out at 0.4 to 0.9 times their measured conductivities, but CuI at 4 times. The force constants were fitted to the forces in 50 randomly displaced supercells, with Born charges found by perturbation theory with r²SCAN.", "By direction, the solution came to 4.59 W/(m K) in the plane of a and b, and 4.41 along c. The lowest isn't settled, since much of it is tunnelling between modes, which this method overestimates across weakly bound layers or chains. The middle principal value, 4.59, may be too high, since 98% of it is tunnelling between modes, which this method overestimates across weakly bound chains or molecules.", "The heat capacity is 3.03 MJ/(m³ K). In displacements as large as classical thermal motion's, the cubic forces are 41% of the harmonic ones. The strongest bonds set that figure, which says little of a loosely held atom. Over all the modes, most of which carry little heat, the phonons' widths are on average 79.1% of their frequencies, and would be 14.9% without four-phonon scattering. Four-phonon collisions make 59% of the scattering of those that carry the heat.", "Half of the heat is carried by phonons below 33 cm⁻¹, and nine tenths below 90, in a spectrum that reaches 3438 and whose widest gap runs from 1750 to 2973. Half is carried by free paths of over 0.67 nm, in modes that hold 0.67% of the heat capacity. Half is carried by phonons that are faster than 1.8 km/s, and half by those that live longer than 0.40 ps. These medians follow whichever modes still carry the heat, so more scattering can raise them.", "By frequency, in steps of 20 cm⁻¹ from zero, the shares of the heat are 6, 47, 21, 13, 4, 1, 1, 1 and 2%, with 4% above 180. By branch, counted from the lowest at each wavevector, the first 6 carry 29, 30, 17, 5, 3 and 2%, and the other 78 together 15%.", "These are the 8 modes with the largest shares of the heat on this mesh of 150 wavevectors, each with its number of equivalent wavevectors, its frequency, speed and lifetime, and their joint share: branch 2 at q = (1/5, 0, 0), ×4, 24 cm⁻¹, 2.0 km/s, 1.6 ps, 8.1%; branch 2 at q = (1/5, 0, 1/3), ×8, 31 cm⁻¹, 2.1 km/s, 0.85 ps, 7.5%; branch 1 at q = (1/5, 0, 1/3), ×8, 21 cm⁻¹, 1.8 km/s, 1.1 ps, 7.1%; branch 1 at q = (1/5, 0, 0), ×4, 23 cm⁻¹, 2.1 km/s, 0.96 ps, 5.6%; branch 3 at q = (0, 0, 1/3), ×2, 28 cm⁻¹, 3.2 km/s, 1.1 ps, 5.4%; branch 2 at q = (1/5, 1/5, 0), ×4, 33 cm⁻¹, 2.3 km/s, 0.60 ps, 3.3%; branch 3 at q = (1/5, 0, 1/3), ×8, 52 cm⁻¹, 3.0 km/s, 0.17 ps, 3.2%; branch 1 at q = (0, 0, 1/3), ×2, 20 cm⁻¹, 2.3 km/s, 1.3 ps, 3.2%. The modes nearest Γ also stand for the longer waves that the mesh misses, so their shares, and those of the lowest frequencies, depend on the mesh. The four-phonon rates are sampled at random, so the lifetime and share of a mode that is scattered mostly that way can be far off.", "It would be 4% higher without four-phonon scattering, the same with one isotope of each element, and the same by relaxation times. Tunnelling between modes gives 98% of it, or 4.5 W/(m K), which is left out of the shares of the heat above. In grains of 100 nm, whose walls scatter every phonon, it is 4.53 W/(m K), or 100% as much. That includes 4.5 W/(m K) of tunnelling, which was calculated again with the walls' scattering added to the modes' widths. Of the heat in those grains, tunnelling aside, half is carried below 34 cm⁻¹ and nine tenths below 92, and the lowest three branches carry 75%. Tunnelling isn't calculated again for the mean values without four-phonon scattering and with one isotope of each element, but is held at 4.5 W/(m K).", "By the fitted force constants, the lowest optical mode at Γ is 81 cm⁻¹, moving the atoms mostly perpendicular to c, with 78% of its kinetic energy on F (59% on F2 and 20% on F1) and 14% on N; and the lowest mode of the waves that double the cell, at q = (1/2, 1/2, 0), is 44 cm⁻¹, with 88% of its kinetic energy on F (70% on F2 and 18% on F1). A mode can be low because its atoms are heavy, so these shares needn't show which atom is held most loosely.", "At 600 K its phonons are strongly damped. Heat then also shifts their frequencies, which is left out, and can change the value by a third or more. The widths and the four-phonon share may be too high, and the conductivity too low, since the crystal has stiff bonds, with phonons up to 3438 cm⁻¹, and where such bonds swing, as in a molecular ion, this method can overstate four-phonon scattering. Hydrogen's zero-point motion is large, and its effect on the force constants is left out. In our test, r²SCAN gave LiH 1.5 times its measured conductivity, and NaH 3 times a pressed pellet's.", "A separate calculation of its harmonic spectrum, by frozen waves, found no imaginary mode at its own wavevectors.", "The remaining notes are on the crystal's structure and ground state.", "Its volume ends 9% smaller than in the measured structure from which it began. The calculation leaves out thermal and zero-point expansion."]}, "run_times": {"this_property": ["Drawing of randomly displaced supercells: 3 s on 4 vCPUs (Intel Xeon).", "r²SCAN+rVV10 single point, 52 runs: from 4 s (112 atoms, 2 k-points) to 32 s (84 atoms, 18 k-points) on 16 vCPUs, summing to 7.4 min.", "r²SCAN+rVV10 single point, 2 runs (84 atoms, 2 k-points): 9 to 12 s each on 4 vCPUs (Intel Xeon).", "r²SCAN DFPT permittivity and Born charges with their ground state (28 atoms, 36 k-points, further k-points of its own for the field's response): 9 s on 16 vCPUs (Intel Xeon).", "phono3py and FourPhonon, phonon Boltzmann transport with three-phonon scattering and randomly sampled four-phonon processes, after a fit of force constants to given forces (28 atoms, 150 three-phonon q-points): 3.5 min on 16 vCPUs (AMD EPYC).", "Together these used 3.0 vCPU-hours."]}}